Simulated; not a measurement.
{"film": "amorphous In–Zn oxide (In:Zn = 5:1)", "defect": "one added Cl", "series": "Added Cl atoms in amorphous In–Zn oxide (In:Zn = 5:1), from site to site", "method": "Plane-wave PAW DFT in our DFT code, at the one k-point (¼, ¼, ¼) and at the film's own fixed lattice. r²SCAN found the structures, with the middle of a smooth cutoff at 330 eV in the searches and then at 540 eV. HSE06, DD-PBE0 and HISS are single points at those structures, at 510 eV. DD-PBE0 has 1/ε∞ = 0.244 of exact exchange, by the film's calculated ε∞, and HISS is a double range-separated hybrid. An even number of electrons was relaxed without spin, and then tested for a lower magnetic state in r²SCAN, but not in the hybrids. \"HSE06, relaxed\" is no single point, but has each structure converged again in HSE06. At each charge DFT relaxed starting structures about the site. Where a first round of those gave a form of the wanted sort, with an even number of electrons, a learned potential proposed more. The lowest form of that sort was taken, which needn't be the lowest in the cell. Where hops were searched, it then settled, step by step, into any lower minimum that it reaches with its charge kept, either over less than 0.2 eV or, if that minimum is no hop away, by a way no higher than its lowest hop. The film wasn't annealed about it. Only the ion Cl⁻ was searched, between the film's atoms or in the place of an O that it pushes out. The first starts lay within about 3.5 Å of the chosen O, and were followed wherever they relaxed to. A formation energy has the Fermi level at the same method's conduction edge, counts Cl from ½Cl₂ at rest, and has Kumagai and Oba's correction for a charge's images. The edges are from a 2×2×2 mesh through Γ. Electrons that spread over more than a quarter of the atoms are the band's, and give no value. Atoms' charges and spins, lengths and harmonic wavenumbers are r²SCAN's, the last with all but the defect's own atoms held. A free energy adds the ideal gases, those atoms' modes and an O₂'s spin states, less the chosen O's three modes for each O of the film that those atoms include or replace, and no other change in the film's vibrations or edges. To see whether the glass itself had relaxed, each of r²SCAN's forms was undone and relaxed, which can miss a gain. A form one hop away wasn't, and may include one. It's the end of a hop that was recorded, and others may end lower. In, Ga and Zn count as bonded to O, F or N within 2.65, 2.35 and 2.5 Å, and to Cl within 0.35 more. Two anions are bonded within 2.1 Å, or 2.3 with Cl. A metal's count of O leaves out an added O₂. Its bond to O is broken or made if it passes that length by 0.15 Å on both sides. Coordinates are in Å from the middle of the defect's anions, or from the O that has most of a lone hole, as are a form's distances to the chosen site and to other forms. The film's change leaves out any atom that is added or taken out, with its bonds.", "film's_making": "The film is modelled by 7 cubic, periodic and stoichiometric cells of 174 atoms, with no surface and no hydrogen of their own. A learned potential cooled each from a melt, at 30 K/ps from 1,900 to 700 K, at no pressure. Most compositions were cooled more slowly, but those like this one then tend to crystallise. 1 more of this film's cells was dropped for beginning to crystallise. r²SCAN relaxed the cells to zero pressure, though a cube keeps a shear stress of about 1 GPa, and aged them: it put a vacancy (neutral, and +2) or a proton at each O, or a hydride beside each metal atom, relaxed, undid that and relaxed again, and kept any form that was over 0.04 eV lower with no O–O or metal–metal bond. A wider search can still find lower ones. A sputtered or ALD film isn't made so, and its structure may differ.", "known_errors": "At 30 sites of ten such defects in three compositions, r²SCAN's search was repeated with up to twice the starts and other random shakes. Of their 55 forms, 51 kept their energy within 0.05 eV. The other four differed by 0.3 to 0.5 eV (20 to 35% of r²SCAN's mean gap), two each way, so a search can miss a lower form. In cells four times as large, relaxed again in r²SCAN at the lower cutoff and with no new search, 55 formation energies moved by 0.13 eV, and 39 levels by 0.12 (root mean squares; both about 9% of that gap). Those of charged added O, of two holes and of two trapped electrons moved by up to 0.5. At the same structures, 16 r²SCAN levels differed in VASP by 0.04 eV, and 47 formation energies by 0.08 (root mean squares; 3 and 6% of that gap).", "lab_check": "No energy or level of this defect in an amorphous film was compared with a measurement, so those and their trends with composition are unchecked. In crystals, the enthalpies of making ZnCl₂, GaCl₃ and InCl₃ from their metals' oxides and Cl₂, with O₂ given off, were compared with measured ones, at 298 K and with r²SCAN's harmonic modes. HSE06's were 0.06 eV off for each Cl (a root mean square; 25% of these small enthalpies), within our bar of 0.2 eV, r²SCAN's 28%, DD-PBE0's 24% and HISS's 9%. HSE06's changes between metals were off by 12% of the measured changes, within our bar of 50%. None has dispersion, which would lower these open crystals, so errors may cancel there. HSE06's gap of amorphous InGaZnO₄ is 21% under measured ones, and DD-PBE0's and HISS's are 8 to 9% over.", "cell": {"atoms": "In60 Zn12 O102", "side_Å": 13.25, "film's_density_g/cm³": 6.63}, "site": "cell 4, site 76, an O that was chosen at random, apart from its cell's others", "cell's_gap_eV": {"r²SCAN": 0.75, "HSE06": 1.75, "DD-PBE0": 2.38, "HISS": 2.64, "HSE06, relaxed": 1.83}, "calculated_static_permittivity_in_the_correction": 15.4, "charges": [{"charge": "−1", "starting_structures": "45", "it_is": "a chloride ion", "its_anions": [{"atom": "Cl", "its_metals_(and_how_many_O_each_has)": "In at 2.56 Å (5 O), In at 2.76 Å (5 O), In at 2.94 Å (5 O)", "Bader_charge_e": -0.69}], "from_the_chosen_site_Å": 5.59, "film's_change": {"furthest_move": "O by 0.77 Å", "move_over_0.5_Å": "1 O", "bonds_broken": "1 In–O and 1 Zn–O", "bonds_made": "1 In–O and 1 Zn–O"}, "atoms_within_3.5_Å_xyz": "Cl 0.00 0.00 0.00; In -2.23 -0.18 1.24; In 2.72 0.39 -0.27; O 2.32 -1.72 -0.22; In -1.53 2.43 -0.64; O -1.38 1.73 1.96; O -1.08 1.25 -2.57; O -3.05 0.96 -0.35; O 2.30 2.11 0.79; In 1.11 -2.56 -1.61; O -0.59 -1.93 -2.56; O 2.08 1.87 -1.80", "its_own_atoms'_wavenumbers_cm⁻¹": [254, 141, 120], "formation_energy_eV": {"r²SCAN": -0.63, "HSE06": -0.49, "DD-PBE0": -0.78, "HISS": -1.1, "HSE06, relaxed": -0.54}, "of_which_the_images'_correction_in_r²SCAN_eV": 0.07, "to_add_for_a_free_energy_eV": {"against": "1 bar of Cl₂", "100 °C": 0.32}}], "note_on_the_runs": "A run of rough relaxations has up to four, with the time of all and the steps of the longest.", "run_times": ["rough r²SCAN relaxations of a search, in our DFT code, 13 runs (174 to 175 atoms): 183 to 1,055 s each on 4 vCPUs (AMD EPYC, Intel Xeon).", "relaxations with a learned potential, and not DFT (175 atoms): 7 s on one shared H100.", "r²SCAN relaxation and single point, in our DFT code (175 atoms): 369 s on 8 vCPUs (AMD EPYC 9755).", "single points in HSE06, DD-PBE0, HISS, with the search for lower states, in our DFT code (175 atoms): 58 s on one H100.", "HSE06 relaxation and single point, in our DFT code (175 atoms): 26 s on one H100.", "r²SCAN force constants by finite differences, in our DFT code, 2 runs (174 to 175 atoms): 222 to 384 s each on 8 vCPUs (AMD EPYC, AMD EPYC 9755).", "the molecule Cl₂ in each method, with its modes, in our DFT code (2 atoms): 284 s on 8 vCPUs (AMD EPYC 9755).", "rough r²SCAN relaxations of a search, in our DFT code (174 atoms): 12 s on one H200.", "r²SCAN relaxation and single point, in our DFT code (174 atoms): 16 s on one H200.", "single points in HSE06, DD-PBE0, HISS, with the search for lower states, in our DFT code (174 atoms): 54 s on one H200.", "HSE06 relaxation and single point, in our DFT code (174 atoms): 27 s on one H200.", "single points in r²SCAN, HSE06, DD-PBE0, HISS, with the search for lower states, in our DFT code (174 atoms): 130 s on one H200.", "single points in HSE06, with the search for lower states, in our DFT code (174 atoms): 44 s on one H200."]}